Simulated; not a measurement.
{"series": "Loss of F from MF(OH)3 as a radical, in the gas", "what_changes": "the central atom, M", "about": "These values are gathered from the members' own records, and the series may have further members that aren't given here. A pair of members is compared in the methods that have both. The methods disagree on it if two put it in opposite orders, each by more than any stated margin, and it's otherwise too close to tell if one is within that margin. Signs are counted likewise. A percentage is null where the mean size is within the margin. Agreement between methods doesn't show that they're right.", "quantities": [{"quantity": "the reaction's enthalpy at 298 K, in kJ/mol", "methods_and_checks": [{"for": ["TiF(OH)3", "ZrF(OH)3", "HfF(OH)3"], "about": "Single points, in Gaussian bases, on PBE0-D3(BJ) structures, with shared vibrational and spin–orbit terms. CCSD(T) is in a triple-zeta basis, with MP2's correction to quadruple zeta. A member may never have been made. The check that follows covers only the members that are marked as within it. On 30 measured transition metals' bond enthalpies (nearly all to F, Cl or methyl, and none of them to Zr or Hf), ωB97M-V is off by a mean of 18 kJ/mol (4.8%), and passes the marks that were set beforehand."}, {"for": ["SiF(OH)3", "GeF(OH)3", "SnF(OH)3"], "about": "Single points, in Gaussian bases, on PBE0-D3(BJ) structures, with shared vibrational and spin–orbit terms. CCSD(T) is in a triple-zeta basis, with MP2's correction to quadruple zeta. A member may never have been made. The check that follows covers only the members that are marked as within it. On 36 measured main-group bond enthalpies (nearly all to H, halogens or alkyls, and none of them to Ga or In), ωB97M-V is off by a mean of 10 kJ/mol (3.1%), and passes the marks that were set beforehand."}], "members": [{"member": "TiF(OH)3", "note": "It's within the check.", "ωB97M-V": 549.0, "PBE0-D3(BJ)": 550.7, "r²SCAN-D4": 587.1, "ωB97M(2)": 558.5, "CCSD(T)": 560.3}, {"member": "ZrF(OH)3", "ωB97M-V": 647.2, "PBE0-D3(BJ)": 632.6, "r²SCAN-D4": 643.9, "ωB97M(2)": 641.5, "CCSD(T)": 642.5}, {"member": "HfF(OH)3", "ωB97M-V": 664.9, "PBE0-D3(BJ)": 646.9, "r²SCAN-D4": 659.0, "ωB97M(2)": 658.1, "CCSD(T)": 669.3}, {"member": "SiF(OH)3", "note": "It's within the check.", "ωB97M-V": 686.0, "PBE0-D3(BJ)": 657.1, "r²SCAN-D4": 665.0, "ωB97M(2)": 680.6, "CCSD(T)": 688.0}, {"member": "GeF(OH)3", "note": "It's within the check.", "ωB97M-V": 530.0, "PBE0-D3(BJ)": 517.6, "r²SCAN-D4": 521.8, "ωB97M(2)": 536.5, "CCSD(T)": 542.8}, {"member": "SnF(OH)3", "note": "It's within the check.", "ωB97M-V": 469.1, "PBE0-D3(BJ)": 454.1, "r²SCAN-D4": 459.9, "ωB97M(2)": 472.5, "CCSD(T)": 474.4}], "agreement": {"margin": 4.0, "all methods": {"on_each_member's_sign": {"agree": 6, "disagree": 0}, "on_each_pair's_order": {"agree": 15, "disagree": 0}}, "PBE0-D3(BJ) against ωB97M-V": {"on_each_member's_sign": {"agree": 6, "disagree": 0}, "on_each_pair's_order": {"agree": 15, "disagree": 0}, "mean_difference": -14.5, "mean_absolute_difference_as_percent_of_the_mean_size": 2.6, "mean_absolute_difference_in_changes_between_members_as_percent_of_their_mean_size": 10.7}, "r²SCAN-D4 against ωB97M-V": {"on_each_member's_sign": {"agree": 6, "disagree": 0}, "on_each_pair's_order": {"agree": 15, "disagree": 0}, "mean_difference": -1.58, "mean_absolute_difference_as_percent_of_the_mean_size": 2.4, "mean_absolute_difference_in_changes_between_members_as_percent_of_their_mean_size": 19.9}, "ωB97M(2) against ωB97M-V": {"on_each_member's_sign": {"agree": 6, "disagree": 0}, "on_each_pair's_order": {"agree": 15, "disagree": 0}, "mean_difference": 0.25, "mean_absolute_difference_as_percent_of_the_mean_size": 1.1, "mean_absolute_difference_in_changes_between_members_as_percent_of_their_mean_size": 8.0}, "CCSD(T) against ωB97M-V": {"on_each_member's_sign": {"agree": 6, "disagree": 0}, "on_each_pair's_order": {"agree": 15, "disagree": 0}, "mean_difference": 5.18, "mean_absolute_difference_as_percent_of_the_mean_size": 1.1, "mean_absolute_difference_in_changes_between_members_as_percent_of_their_mean_size": 7.3}}}, {"quantity": "the length of the bond that breaks, in Å", "methods_and_checks": ["Relaxed in PBE0-D3(BJ), in the DFT code. On 33 measured gas-phase bond lengths, PBE0-D3(BJ) is off by a mean of 0.009 Å (0.5%), and passes the marks that were set beforehand."], "members": [{"member": "TiF(OH)3", "PBE0-D3(BJ)": 1.77}, {"member": "ZrF(OH)3", "PBE0-D3(BJ)": 1.917}, {"member": "HfF(OH)3", "PBE0-D3(BJ)": 1.912}, {"member": "SiF(OH)3", "PBE0-D3(BJ)": 1.584}, {"member": "GeF(OH)3", "PBE0-D3(BJ)": 1.724}, {"member": "SnF(OH)3", "PBE0-D3(BJ)": 1.911}]}]}